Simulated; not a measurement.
{"formula": "WGa4", "space_group": "Im-3m", "property": "electric field gradients and quadrupole couplings", "method": {"name": "r²SCAN", "program": "dft", "known_error": "In our tests on 74 crystals, 83 quadrupole couplings of various elements lay typically 10% from the measured ones, and within 25% four times in five, though small ones can be far off."}, "notes": ["The gradients are for atoms at rest. Vzz is the tensor's principal value of largest size. A coupling is the size of eQVzz/h, for the isotope's tabulated quadrupole moment Q (Stone, IAEA, INDC(NDS)-0833, 2021).", "Spin–orbit coupling is left out, which can move the gradients at and beside W. In our tests it moved some heavy elements' by next to nothing, and Bi's in Bi₂Se₃ by over half."], "structure": {"cell": {"a": 5.844}, "sites": [["W", "2a", 0, 0, 0], ["Ga", "8c", 0.25, 0.25, 0.25]], "relaxed_in": "r²SCAN", "starting_structure": "a calculated one from the Alexandria database"}, "values": {"sites": {"W": {"Vzz_1e21_V_per_m2": 0.0}, "Ga": {"Vzz_1e21_V_per_m2": -22.2, "asymmetry": 0.0, "Vzz_axis": "along ⟨111⟩ (towards a neighbouring W)", "isotope": "69Ga", "quadrupole_coupling_size_MHz": 91.8, "highest_NQR_line_MHz": 45.9}}}, "ground_state": {"method": "r²SCAN", "program": "dft", "energy_above_hull_meV_per_atom": 0, "magnetic_order": "none"}, "notes_on_the_results": {"notes": ["Among the atoms of Ga, Vzz lies along 4 different directions.", "By Löwdin's projections, Ga's p orbital along the axis of Vzz holds 0.87 electrons, and the two across it 0.51 each on average. These counts move charge from anions to cations, so they compare only between sites with like neighbours, and to about 0.03 electron. In our tests such counts followed large changes of a gradient, but not always those of about 10%."]}, "run_times": {"this_property": ["r²SCAN single point with electric field gradients, 2 runs (5 atoms): 8 s (13×13×13 k-mesh) and 11 s (16×16×16 k-mesh) on 4 vCPUs (AMD EPYC).", "r²SCAN single point (5 atoms, 10×10×10 k-mesh): 6 s on 4 vCPUs (AMD EPYC).", "Together these used 1.7 vCPU-minutes."]}}